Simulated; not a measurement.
{"film": "amorphous GeO₂", "guest": "Ca", "method": "Plane-wave PAW DFT in our DFT code, at Γ, in fixed periodic cells with one added atom of the guest. Many starts were proposed by a learned potential, and r²SCAN found every structure here, with a cutoff of 330 eV, coarse grids and a held total spin. Energies are single points at those structures, with a free spin and the program's search for lower electronic states, in r²SCAN, r²SCAN+rVV10 and PBEsol at 570 eV, and in HSE06 and DD-PBE0 at 510 eV. (The cutoffs are smooth, and the program's warnings quote their upper ends, 10% higher.) Another method may prefer another site, spin or path than r²SCAN's. DD-PBE0 is PBE0 with 1/ε∞ of exact exchange, here 0.4. A full shell with a wide gap was tested for a magnetic state only in r²SCAN. There is no spin–orbit coupling, and no thermal or zero-point term. A cell's highest filled and lowest empty Kohn–Sham levels are given where they lie at the guest, shifted for its images, which can put them outside the gap.", "cells": "The film is modelled by 6 periodic cells, with no surface, which were chosen from 11 for a low energy and a wide gap. First the learned potential PET-MAD-S 1.6 quenched them from the melt at a median rate of about 60 K/ps, with springs to keep hot anions from pairing. r²SCAN, in an earlier build of our DFT code, then aged each by keeping whichever of over 100 local disturbances lowered it, and r²SCAN+rVV10 relaxed it to zero stress. This record uses 2 of them.", "check_against_measurements": "We found no measured energy of solution or charge level to check these against. Ten ions' bonds in silica, two silicate glasses and As₂Se₃ were a mean of 3.7% from those in X-ray absorption, and mostly too long, which missed our mark of 3%. The measured ions have compensating charges nearby, which these lack, and six are in a glass of another composition.", "known_errors": "Cells scatter by a median 0.14 eV, and in 10 trials another seed's first search moved the stablest energy by a mean of 0.15 eV (each about 6% of a typical one), and at worst by 0.65 eV. In cells four times as large, 9 energies at charge +1 moved by a mean of 0.02 eV (about 1%), 16 at +2 by 0.10 eV (2%), and 10 at higher charges by 0.25 eV (5%), and at worst by 0.53 eV. About a tenth of charged sites have a potential that is centred away from the guest, and can be further off. VASP's r²SCAN, at the same structures, differed from 21 energies of solution by a mean of 0.04 eV (1.5%). A search twice as hard found a site over 0.1 eV lower for 16 of 81 charges, and ended that much higher for 3. Real films have rarer and deeper sites, and other defects, than a few small cells do, and their density may differ.", "film_alone": {"atoms_in_a_cell": {"Ge": 36, "O": 72}, "density_g_per_cm3": 3.45, "r²SCAN_permittivity_at_Γ_as_a_median_of_three_cells": {"static": 5.12, "optical": 2.5}, "gap_at_Γ_eV": {"r²SCAN": 4.08, "r²SCAN+rVV10": 4.04, "PBEsol": 3.39, "HSE06": 5.33, "DD-PBE0": 7.73}}, "definitions": "An energy of solution is that of moving one atom from its own crystal (fcc Ca, relaxed in each semilocal method on a dense mesh), or from the vacuum, to the lowest site found in a cell. Any electrons go to or from the middle of that method's gap. A real contact sets another Fermi level, and each eV higher adds the charge × 1 eV, so a negative energy needn't mean that the metal dissolves. A charge is the whole cell's, and needn't be the guest's oxidation state. Its images are corrected by Kumagai and Oba's scheme. Charges from 0 to +2 were tried. A learned potential relaxed over 100 starts in a cell, in its voids and its bonds, and at each charge r²SCAN relaxed the lowest few and some others. The guest replaces no atom, so a slow reaction with the film could end lower. A charge has values only if r²SCAN leaves no loose electron, hole or spin in the film in at least half of the cells, though the film's own bonds may take up or give a pair of electrons. A level under 0 or over the gap lies in a band. Two of the film's atoms count as bonded up to 0.33 Å over their covalent radii's sum, unless both are Si, Ge, B or P and they share two or more N, O or C neighbours. A bond is listed as broken or made only if their distance also changes by over 0.5 Å, and a metal's contacts with metals, Si or Ge aren't listed.", "stablest_charge_at_mid-gap": {"r²SCAN": "+2", "r²SCAN+rVV10": "+2", "PBEsol": "+2", "HSE06": "+2", "DD-PBE0": "+2"}, "its_mean_energy_of_solution_eV": {"from_its_crystal": {"r²SCAN+rVV10": -5.69, "PBEsol": -5.35}, "from_the_free_atom": {"r²SCAN+rVV10": -7.93, "PBEsol": -7.46, "HSE06": -7.5, "DD-PBE0": -7.97}}, "mean_charge_levels_over_the_valence_edge_eV": {"r²SCAN": {"+2/0": 2.57}, "r²SCAN+rVV10": {"+2/0": 2.58}, "PBEsol": {"+2/0": 2.24}, "HSE06": {"+2/0": 3.49}, "DD-PBE0": {"+2/0": 4.99}}, "methods_agree_on": {"the_stablest_charge": true, "the_sign_from_its_crystal": true, "the_sign_from_the_free_atom": true}, "by_charge": {"0": {"mean_from_its_crystal_eV": {"r²SCAN": -4.45, "r²SCAN+rVV10": -4.56, "PBEsol": -4.27}, "mean_from_the_free_atom_eV": {"r²SCAN": -6.55, "r²SCAN+rVV10": -6.8, "PBEsol": -6.38, "HSE06": -5.86, "DD-PBE0": -5.72}, "r²SCAN_lowest_sites": {"cell 1": {"from_its_crystal_eV": -4.44, "film's_bonds_changed": {"broken": {"Ge–O": 1}}, "neighbours_Å": "O 2.16, O 2.29, O 2.40, O 2.44, O 2.47, O 2.85", "guest's_Bader_charge_e": 1.65, "cell's_moment_μB": 0, "highest_filled_level": {"over_the_film's_valence_edge_eV": 1.52, "share_on_the_guest": 0.01}, "atoms_within_3.6_Å_of_the_guest_xyz": "O 0.66 1.99 -0.49; O -1.77 0.54 1.36; O 1.93 -0.58 1.30; O -0.70 -1.90 1.36; O 1.11 -0.74 -2.07; O -0.86 -2.40 -1.26; Ge 0.32 2.46 -2.08; O -1.23 1.70 -2.50; Ge -1.70 -0.90 2.69; O -0.06 -0.33 3.32; Ge -0.97 -3.25 0.32; Ge 0.36 -2.30 -2.52; Ge 1.41 -1.13 2.96"}, "cell 2": {"from_its_crystal_eV": -4.45, "film's_bonds_changed": {"broken": {"Ge–O": 1}}, "neighbours_Å": "O 2.09, O 2.31, O 2.40, O 2.59, O 2.64", "guest's_Bader_charge_e": 1.66, "cell's_moment_μB": 0, "highest_filled_level": {"over_the_film's_valence_edge_eV": 1.76, "share_on_the_guest": 0.01}, "atoms_within_3.6_Å_of_the_guest_xyz": "O 0.08 1.98 0.65; O 0.59 -1.16 1.91; O -1.81 -0.27 1.56; O 2.49 -0.65 0.28; O 1.42 -0.67 -2.12; Ge 2.24 -1.60 1.77; Ge -1.01 -1.42 2.96; Ge -2.51 1.27 1.97; Ge 3.02 -0.91 -1.37; O 2.32 2.17 -1.59; O -0.82 -1.77 -2.97; O -2.88 2.06 0.46"}}}, "+2": {"mean_from_its_crystal_eV": {"r²SCAN+rVV10": -5.69, "PBEsol": -5.35}, "mean_from_the_free_atom_eV": {"r²SCAN+rVV10": -7.93, "PBEsol": -7.46, "HSE06": -7.5, "DD-PBE0": -7.97}, "r²SCAN_lowest_sites": {"cell 1": {"charge_correction_in_that_eV": 1.18, "film's_bonds_changed": {"made": {"Ge–O": 1}}, "neighbours_Å": "O 2.37, O 2.38, O 2.39, O 2.40, O 2.57, O 2.99", "guest's_Bader_charge_e": 1.7, "cell's_moment_μB": 0, "atoms_within_3.6_Å_of_the_guest_xyz": "O -1.15 -0.79 1.92; O -1.84 -1.43 -0.45; O 1.77 -0.51 -1.51; O 0.44 2.15 -0.96; O 1.60 1.46 1.38; O 1.28 -2.70 -0.17; O -0.61 0.75 -2.87; Ge 1.88 2.58 0.00; Ge -1.99 -2.28 1.17; Ge 1.54 -2.27 -1.86; Ge -0.28 2.46 -2.59"}, "cell 2": {"charge_correction_in_that_eV": 1.24, "film's_bonds_changed": "none", "neighbours_Å": "O 2.37, O 2.40, O 2.44, O 2.44, O 2.47, O 2.70, O 2.71", "guest's_Bader_charge_e": 1.69, "cell's_moment_μB": 0, "atoms_within_3.6_Å_of_the_guest_xyz": "O 0.29 2.14 -0.98; O 1.08 -0.93 1.93; O -1.51 -1.77 -0.73; O 0.30 -0.53 -2.36; O -2.11 0.28 1.26; O -2.07 1.10 -1.35; O 2.52 0.84 -0.51; Ge -0.91 -1.84 -2.44; Ge -3.01 1.30 0.12; Ge 2.01 2.25 -1.41; Ge -1.10 2.39 -2.07; O 2.26 1.62 2.07; Ge 2.58 -0.08 2.36"}}}}, "charges_with_no_value": {"+1": "In r²SCAN an electron lies in the film, away from the guest, in most or all of the cells."}, "run_times": ["the guest's starting places, by geometry alone, 2 runs: 10 to 13 s each on 4 vCPUs (AMD EPYC 9755).", "relaxations with a learned potential, and not DFT, 12 runs (109 atoms): 3 to 22 s each on one shared H100.", "relaxations at each charge, in r²SCAN at the searches' cutoff, in our DFT code, 2 runs (109 atoms): 43 to 61 s each on one H100.", "single points in r²SCAN, then r²SCAN+rVV10, then PBEsol, with the search for lower states, in our DFT code, 6 runs (108 to 109 atoms): 54 to 149 s each on 8 vCPUs (AMD EPYC, AMD EPYC 9755).", "single points in HSE06, then DD-PBE0, with the search for lower states, in our DFT code, 2 runs (108 atoms): 15 s each on one H200.", "single points in HSE06, then DD-PBE0, with the search for lower states, in our DFT code, 4 runs (109 atoms): 15 to 25 s each on one H100.", "relaxations of the film with the guest taken out, in r²SCAN at the searches' cutoff, in our DFT code, 2 runs (108 atoms): 266 to 277 s each on 4 vCPUs (AMD EPYC 9755).", "the free atom in r²SCAN, in our DFT code (1 atoms): 54 s on 8 vCPUs (AMD EPYC).", "the free atom in r²SCAN+rVV10, in our DFT code (1 atoms): 56 s on 8 vCPUs (AMD EPYC).", "the free atom in PBEsol, in our DFT code (1 atoms): 7 s on 8 vCPUs (AMD EPYC).", "the free atom in HSE06, in our DFT code (1 atoms): 33 s on 8 vCPUs (AMD EPYC).", "the free atom in DD-PBE0, in our DFT code (1 atoms): 51 s on 8 vCPUs (AMD EPYC 9755).", "the guest's own crystal, relaxed in r²SCAN, in our DFT code (1 atoms): 35 s on 8 vCPUs (AMD EPYC).", "the guest's own crystal, relaxed in r²SCAN+rVV10, in our DFT code (1 atoms): 47 s on 8 vCPUs (AMD EPYC).", "the guest's own crystal, relaxed in PBEsol, in our DFT code (1 atoms): 14 s on 8 vCPUs (AMD EPYC)."]}